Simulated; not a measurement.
{"formula": "RbMgRhF6", "space_group": "Imma", "property": "electric field gradients and quadrupole couplings", "method": {"name": "r²SCAN", "program": "dft", "known_error": "In our tests on 74 crystals, 83 quadrupole couplings of various elements lay typically 10% from the measured ones, and within 25% four times in five, though small ones can be far off."}, "notes": ["The gradients are for atoms at rest. Vzz is the tensor's principal value of largest size. A coupling is the size of eQVzz/h, for the isotope's tabulated quadrupole moment Q (Stone, IAEA, INDC(NDS)-0833, 2021). A site's number counts its element's sites in the structure's order.", "The remaining notes are on the crystal's structure and ground state.", "In our tests on compounds of Rh, Ir, Pd, Pt or Au with oxygen or a halogen, the gap in r²SCAN was typically 30 to 50% narrower than HSE06's, which may itself be too wide."], "caution": "Some of these results are doubtful; see the notes after them.", "structure": {"cell": {"a": 7.206, "b": 7.247, "c": 10.395}, "sites": [["Rb", "4e", 0, 0.25, 0.6558], ["Mg", "4a", 0, 0, 0], ["Rh", "4c", 0.25, 0.25, 0.25], ["F", "4e", 0, 0.25, 0.3308], ["F", "4e", 0, 0.25, 0.9394], ["F", "16j", 0.1984, 0.0464, 0.1293]], "relaxed_in": "r²SCAN", "starting_structure": "a calculated one from the Alexandria database"}, "values": {"sites": {"Rb": {"Vzz_1e21_V_per_m2": 0.5, "asymmetry": 0.86, "isotope": "87Rb", "quadrupole_coupling_size_MHz": 1.61, "highest_NQR_line_MHz": 0.899}, "Mg": {"Vzz_1e21_V_per_m2": -1.65, "asymmetry": 0.04, "Vzz_axis": "towards a neighbouring F", "isotope": "25Mg", "quadrupole_coupling_size_MHz": 7.94, "highest_NQR_line_MHz": 2.38}, "Rh": {"Vzz_1e21_V_per_m2": 5.62, "asymmetry": 0.2}, "F1": {"Vzz_1e21_V_per_m2": 15.6, "asymmetry": 0.79}, "F2": {"Vzz_1e21_V_per_m2": 3.26, "asymmetry": 0.52}, "F3": {"Vzz_1e21_V_per_m2": 14.5, "asymmetry": 0.19}}}, "ground_state": {"method": "r²SCAN", "program": "dft", "energy_above_hull_meV_per_atom": 0, "magnetic_order": "none"}, "notes_on_the_results": {"notes": ["Among the atoms of Mg, Vzz lies along 2 different directions.", "Where the asymmetry is near 1, Vzz's sign and axis say little."]}, "run_times": {"this_property": ["r²SCAN single point with electric field gradients (18 atoms, 5×5×5 k-mesh): 14 s on 4 vCPUs (AMD EPYC)."]}}